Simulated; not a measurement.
{"formula": "Li4PdSnO6", "space_group": "C2", "property": "spin–orbit splittings at the band edges", "method": {"name": "r²SCAN with spin–orbit coupling", "program": "dft", "known_error": "In our tests on 11 semiconductors with no atom heavier than tellurium, r²SCAN's split-off energies were typically 5% under the measured ones (in Carrier and Wei, arXiv:cond-mat/0403409), while its gaps are usually too narrow, and its spin splittings have had only one test against measurement (Sakano et al., arXiv:1205.3005)."}, "notes": ["The bands, and so the gap, were made self-consistent with spin–orbit coupling, with no atom moved.", "Coordinates of k are in the reciprocal axes of the conventional cell.", "The remaining notes are on the crystal's structure and ground state.", "The gap of an oxide of Zn, Cd, In or tetravalent Sn in r²SCAN is often half the real one."], "structure": {"cell": {"a": 5.19, "b": 9.042, "c": 5.132, "beta": 109.05}, "sites": [["Li", "2a", 0, 0, 0], ["Li", "2a", 0, 0.3082, 0], ["Li", "2a", 0, 0.6288, 0], ["Li", "2b", 0, 0.4755, 0.5], ["Pd", "2b", 0, 0.1427, 0.5], ["Sn", "2b", 0, 0.8102, 0.5], ["O", "4c", 0.2275, 0.9797, 0.7379], ["O", "4c", 0.2444, 0.149, 0.2659], ["O", "4c", 0.2432, 0.2983, 0.7339]], "relaxed_in": "r²SCAN", "starting_structure": "a calculated one from the Open Quantum Materials Database"}, "values": {"r²SCAN_gap_without_the_coupling_eV": 2.3, "r²SCAN_gap_with_the_coupling_eV": 2.29, "valence_top_at": "near k = (0.56, 0.02, −0.62)", "conduction_bottom_at": "zone-boundary point k = (0, 1, 0.5)", "valence_spin_splitting_meV": 18, "conduction_spin_splitting_meV": 0, "conduction_spin_splitting_coefficient_α_eV_Å": "under 0.05"}, "ground_state": {"method": "r²SCAN", "program": "dft", "energy_above_hull_meV_per_atom": 0, "magnetic_order": "none"}, "notes_on_the_results": {"notes": ["Without the coupling, neither edge is a threefold level that lies clear of the other bands, so no split-off energy is given.", "Spins at the valence edge: the band's two branches lie 18 meV apart, with their spins roughly along [2 0 −3]. The edge is a valley away from the k-points at which time reversal makes them meet, so it has no linear coefficient. Of such points the band comes nearest to the edge at the zone-boundary point k = (0, 1, 0), 27 meV lower, near which its branches part by 2αk, with α of 0.07 eV Å along [1 0 2], under 0.05 roughly along [3 0 −1], and next to nothing at right angles to both.", "Spins at the conduction edge: the band's two branches lie within 1 meV of each other. Near the zone-boundary point k = (0, 1, 0.5) they have no splitting that is linear in k, or one with a coefficient under 0.05 eV Å. The fit gives about 0.022, which is too small to be resolved here."]}, "run_times": {"this_property": ["r²SCAN+SOC single point with band energies (12 atoms, 100 k-points, with a search for the band edges over many further k-points): 10 s on 16 vCPUs (AMD EPYC)."]}}